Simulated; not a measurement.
{"formula": "K2MgS2", "space_group": "Ibam", "property": "electric field gradients and quadrupole couplings", "method": {"name": "r²SCAN+rVV10", "program": "dft", "known_error": "In our tests on 74 crystals, 83 quadrupole couplings of various elements lay typically 10% from the measured ones, and within 25% four times in five, though small ones can be far off."}, "notes": ["The gradients are for atoms at rest. Vzz is the tensor's principal value of largest size. A coupling is the size of eQVzz/h, for the isotope's tabulated quadrupole moment Q (Stone, IAEA, INDC(NDS)-0833, 2021).", "The remaining notes are on the crystal's structure and ground state.", "The gap in r²SCAN+rVV10 is typically 20 to 30% too narrow, by our tests."], "structure": {"cell": {"a": 6.902, "b": 12.542, "c": 6.259}, "sites": [["K", "8j", 0.1518, 0.3519, 0], ["Mg", "4a", 0, 0, 0.25], ["S", "8j", 0.1974, 0.1037, 0]], "relaxed_in": "r²SCAN+rVV10", "starting_structure": "a calculated one, made by putting other elements into a structure from the Materials Project or the Crystallography Open Database and relaxing it with the learned potential PET-OMat"}, "values": {"sites": {"K": {"Vzz_1e21_V_per_m2": -1.75, "asymmetry": 0.32, "isotope": "39K", "quadrupole_coupling_size_MHz": 2.55, "highest_NQR_line_MHz": 1.29}, "Mg": {"Vzz_1e21_V_per_m2": -0.7, "asymmetry": 0.49, "Vzz_axis": "along c", "isotope": "25Mg", "quadrupole_coupling_size_MHz": 3.36, "highest_NQR_line_MHz": 0.967}, "S": {"Vzz_1e21_V_per_m2": -1.87, "asymmetry": 0.15, "isotope": "33S", "quadrupole_coupling_size_MHz": 3.14, "highest_NQR_line_MHz": 1.58}}}, "ground_state": {"method": "r²SCAN+rVV10", "program": "dft", "energy_above_hull_meV_per_atom": 0, "magnetic_order": "none"}, "run_times": {"this_property": ["r²SCAN+rVV10 single point with electric field gradients (10 atoms, 147 k-points): 24 s on 4 vCPUs (Intel Xeon)."]}}